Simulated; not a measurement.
{"material": "amorphous SiO₂/largely crystalline HfO₂ with an oxide layer of 75% Be and 25% Tb", "family": "dipole layers between amorphous silica and largely crystalline hafnia", "design": {"dopant": "Be", "codopant": "Tb", "share": 25}, "added_cations_1e14_per_cm2": {"Be": 5.44, "Tb": 1.81}, "method": "Learned potentials made this structure. NEP89 quenched the two films, and PET-MAD relaxed them, and then, with every mass set to 25 u, melted the middle of the stack at 5000 K, held it at 3200 K for 4.5 ps, cooled it to 1400 K in 9 ps and then to 100 K, and relaxed it. r²SCAN in our DFT code at 500 eV (PAW, Γ point, dipole correction) then relaxed it for up to 12 steps, towards 0.12 eV/Å. Atoms tagged 0 stayed where the potentials put them, and those tagged 2 moved as one body. The undoped stacks' and crystalline oxides' values were calculated beforehand in our DFT code, with the same PAW files. A threshold shift is the vacuum step of a blank, which is the same stack with a layer of HfO₂, less this stack's. The learned potential is poor for open 4f shells, so it melted Y in place of Tb, and only the DFT relaxation tells the two apart. There Tb is trivalent, with its 4f electrons held in the core, so their levels are left out of the gap.", "check_against_measurements": "This method missed its check: for six elements, differences between mean shifts were 0.32 V off, where 0.25 was allowed and predicting no change gives 0.44. That supports a large change's direction, and not its size. The other quantities are unchecked. No measured shift was compared for Be. No measured shift was compared for Tb.", "limits": "There is no silicon channel, gate metal or fixed charge, and the layer was put at the interface by hand. The potentials have no explicit long-range electrostatics. PET-MAD's energies favour large dipoles more than r²SCAN's do, so it probably exaggerates differences between layers. The slab's free faces can set its gap. The melt's height is fixed by an assumed volume for each oxide, which the added thickness mostly repeats.", "note": "This is one small glass. Its step scatters from glass to glass by 0.6 to 1.2 V, depending on the layer, so only the mean of many is a prediction. A state's shares are as our DFT code divides it among the atoms, and another division would give other shares.", "caution": "Some of these results are doubtful; see the notes after them.", "zero_of_the_shifts": "The blank only adds HfO₂ to HfO₂, which should shift nothing, yet its vacuum step lies 0.26 ± 0.05 V from that of the stack with no layer, for an unknown cause. So the zero of these shifts is unsure by about that much, and those from the blank were mostly more negative than the measured ones. This layer's mean shift is negative from the blank and positive from the stack with no layer, so the calculation doesn't show which way it moves a threshold.", "threshold_shift_of_all_cells_V": {"mean": -0.131, "standard_error": 0.073, "cells": 128, "mean_from_the_stack_with_no_layer": 0.133}, "r2SCAN": {"vacuum_step_hafnia_less_silica_eV": -2.262, "slab_gap_eV": 3.916, "highest_filled_state_shares": {"O": 0.95, "Si": 0.03, "Hf": 0.0, "Tb": 0.0, "Be": 0.02}, "lowest_empty_state_shares": {"O": 0.39, "Si": 0.0, "Hf": 0.61, "Tb": 0.0, "Be": 0.01}, "threshold_shift_V": 0.437, "largest_force_left_eV_per_angstrom": 0.096, "dopants": {"Be": {"effective_coordination_number": 3.04, "oxygen_bond_angstrom": 1.562, "share_of_its_oxygens_on_Si": 0.53, "share_of_its_oxygens_on_Hf": 0.59}, "Tb": {"effective_coordination_number": 4.86, "oxygen_bond_angstrom": 2.23, "share_of_its_oxygens_on_Si": 0.56, "share_of_its_oxygens_on_Hf": 0.67}}, "Si_O_Si_bridges": 39, "oxygens_on_one_Si": 19, "O_O_bonds": 0}, "structure_from_the_learned_potentials": {"cell_angstrom": [10.5, 10.5, 28.0], "elements": "O Si O O O O O O Si Si O O O Si O O O Si O O Si O O O Si Si O Si Si Si Si O O O O O O Si Si O Si O Si O O O O O Si Si O O O Si O O O Si O O Si O Si O O Si Si O O O O O Hf O O O Hf O O O O O O O O O Hf O Hf O O O O O O O Hf O O O O O Hf O Hf O O O Hf O Hf Hf Hf O O O Hf O Hf Hf O O O Hf Hf O Hf O Hf O O Hf O O O Hf O Hf Hf Hf O Hf O O O O Tb Be O Be O O Be Tb O O Be O O Be Be", "tags": "11000011000111110101000110110001100010001001010111000100100101010110100021211122221122221212212211122111121222221212111121122122212211111212211111111111111111111", "positions_angstrom": [[0.135, 4.102, 11.6], [0.958, 0.893, 9.287], [7.84, 9.416, 5.667], [8.157, 5.403, 7.457], [1.144, 0.239, 5.914], [3.814, 4.537, 5.655], [4.354, 0.119, 9.589], [6.811, 0.931, 9.76], [5.002, 1.686, 6.19], [2.759, 5.348, 6.617], [5.724, 2.92, 5.444], [3.429, 10.389, 12.15], [8.196, 0.292, 13.474], [3.335, 9.863, 10.641], [5.654, 7.464, 12.137], [8.206, 5.028, 12.097], [7.448, 3.324, 8.965], [9.55, 5.276, 11.234], [1.737, 1.59, 8.036], [3.623, 8.254, 10.6], [8.158, 5.497, 5.829], [0.932, 2.723, 5.716], [3.029, 6.828, 6.036], [9.277, 5.202, 9.683], [9.797, 8.143, 11.701], [9.995, 9.21, 8.72], [9.846, 8.582, 10.171], [3.23, 2.435, 15.146], [6.322, 9.556, 6.233], [4.019, 7.942, 6.651], [8.679, 4.283, 8.507], [5.011, 5.902, 10.097], [3.364, 8.383, 16.941], [1.177, 5.092, 6.516], [6.14, 9.698, 7.851], [0.122, 8.522, 5.671], [10.22, 2.128, 13.121], [4.744, 5.787, 8.513], [5.435, 4.437, 5.898], [9.903, 0.354, 8.769], [4.417, 6.973, 11.265], [5.652, 0.36, 5.573], [0.051, 3.935, 6.294], [0.024, 8.764, 15.47], [9.838, 3.474, 7.689], [6.371, 3.027, 11.41], [8.956, 8.503, 7.707], [1.863, 10.26, 10.023], [10.223, 2.46, 11.576], [7.286, 2.373, 10.277], [4.578, 7.365, 8.088], [5.369, 8.294, 5.82], [9.338, 4.465, 5.34], [7.455, 6.852, 15.306], [8.583, 6.984, 5.429], [2.973, 9.179, 6.561], [0.793, 1.953, 10.506], [1.333, 9.26, 6.518], [5.412, 1.902, 7.735], [3.328, 0.86, 14.796], [9.041, 8.372, 6.085], [0.043, 8.996, 12.822], [1.845, 1.586, 6.416], [3.349, 6.128, 12.147], [5.596, 4.886, 7.46], [3.388, 9.922, 16.1], [5.641, 0.527, 8.719], [3.397, 1.702, 6.007], [8.294, 8.164, 12.287], [3.217, 5.222, 8.2], [0.969, 8.95, 8.074], [6.674, 5.241, 5.2], [6.473, 7.791, 22.374], [8.102, 7.482, 16.651], [10.429, 6.052, 22.748], [9.842, 2.982, 15.887], [10.471, 9.689, 17.301], [9.008, 3.13, 19.171], [2.371, 9.549, 22.795], [5.176, 9.54, 22.744], [2.69, 4.293, 20.971], [10.47, 4.304, 20.784], [6.886, 1.661, 18.495], [3.889, 9.625, 19.229], [2.372, 6.043, 22.789], [7.945, 0.794, 20.983], [6.471, 0.792, 22.371], [7.617, 9.545, 22.8], [8.25, 7.528, 18.55], [10.476, 0.796, 20.787], [6.471, 8.791, 18.695], [10.421, 2.556, 22.738], [2.695, 0.794, 20.98], [0.897, 5.584, 14.6], [5.226, 7.786, 20.786], [7.948, 7.798, 20.99], [8.689, 1.87, 14.477], [2.093, 3.249, 14.292], [6.247, 5.82, 15.467], [5.219, 4.29, 20.778], [2.365, 2.548, 22.79], [7.518, 3.681, 13.913], [2.464, 8.039, 18.679], [0.851, 7.698, 17.586], [1.037, 4.093, 15.999], [10.478, 7.81, 20.795], [10.368, 6.579, 11.708], [7.942, 4.3, 20.978], [3.81, 6.043, 21.261], [7.612, 2.545, 22.789], [9.06, 6.048, 21.274], [1.222, 4.297, 22.367], [3.133, 4.382, 18.182], [5.225, 0.787, 20.783], [2.009, 0.033, 16.854], [5.174, 6.036, 22.74], [9.013, 9.199, 14.19], [9.137, 9.281, 18.827], [5.622, 0.101, 18.563], [1.864, 1.025, 18.687], [5.17, 2.544, 22.736], [9.169, 5.818, 19.173], [4.716, 0.093, 16.821], [1.228, 7.798, 22.378], [1.222, 0.797, 22.372], [3.454, 6.183, 19.151], [3.811, 9.544, 21.266], [7.617, 6.041, 22.798], [9.055, 2.549, 21.264], [7.772, 4.128, 17.241], [10.427, 9.556, 22.758], [3.806, 2.544, 21.26], [6.561, 6.278, 19.038], [8.68, 6.152, 14.524], [3.281, 2.474, 19.172], [8.65, 2.074, 17.444], [4.62, 3.181, 14.926], [6.468, 4.293, 22.366], [6.202, 3.854, 15.868], [9.064, 9.549, 21.278], [2.696, 7.796, 20.982], [6.905, 4.285, 18.952], [1.338, 9.67, 19.134], [3.104, 9.086, 14.665], [7.113, 8.193, 14.409], [2.578, 2.727, 16.653], [1.778, 7.397, 15.543], [8.308, 5.02, 13.681], [0.926, 4.234, 18.138], [3.243, 10.254, 13.613], [5.198, 4.069, 17.753], [8.774, 2.286, 10.932], [7.126, 3.829, 12.382], [1.868, 4.893, 12.846], [0.019, 1.226, 18.032], [9.124, 0.322, 16.019], [5.772, 7.572, 19.342], [7.222, 2.086, 15.868], [2.623, 5.408, 16.552], [10.165, 4.387, 19.131], [6.857, 7.936, 12.815]]}, "structure_after_r2SCAN": {"cell_angstrom": [10.5, 10.5, 28.0], "elements": "O Si O O O O O O Si Si O O O Si O O O Si O O Si O O O Si Si O Si Si Si Si O O O O O O Si Si O Si O Si O O O O O Si Si O O O Si O O O Si O O Si O Si O O Si Si O O O O O Hf O O O Hf O O O O O O O O O Hf O Hf O O O O O O O Hf O O O O O Hf O Hf O O O Hf O Hf Hf Hf O O O Hf O Hf Hf O O O Hf Hf O Hf O Hf O O Hf O O O Hf O Hf Hf Hf O Hf O O O O Tb Be O Be O O Be Tb O O Be O O Be Be", "tags": "11000011000111110101000110110001100010001001010111000100100101010110100021211122221122221212212211122111121222221212111121122122212211111212211111111111111111111", "positions_angstrom": [[0.162, 4.111, 11.572], [0.963, 0.884, 9.282], [7.84, 9.416, 5.667], [8.157, 5.403, 7.457], [1.144, 0.239, 5.914], [3.814, 4.537, 5.655], [4.353, 0.121, 9.571], [6.8, 0.95, 9.78], [5.002, 1.686, 6.19], [2.759, 5.348, 6.617], [5.724, 2.92, 5.444], [3.466, 10.431, 12.137], [8.344, 0.286, 13.528], [3.352, 9.877, 10.64], [5.73, 7.498, 12.103], [8.261, 5.056, 12.108], [7.448, 3.324, 8.965], [9.586, 5.291, 11.216], [1.737, 1.59, 8.036], [3.646, 8.268, 10.619], [8.158, 5.497, 5.829], [0.932, 2.723, 5.716], [3.029, 6.828, 6.036], [9.283, 5.208, 9.674], [9.863, 8.138, 11.692], [9.995, 9.21, 8.72], [9.858, 8.581, 10.167], [3.369, 2.466, 15.176], [6.322, 9.556, 6.233], [4.019, 7.942, 6.651], [8.679, 4.283, 8.507], [5.009, 5.912, 10.097], [3.581, 8.437, 16.95], [1.177, 5.092, 6.516], [6.14, 9.698, 7.851], [0.122, 8.522, 5.671], [10.316, 2.16, 13.112], [4.744, 5.787, 8.513], [5.435, 4.437, 5.898], [9.903, 0.354, 8.769], [4.465, 6.997, 11.273], [5.652, 0.36, 5.573], [0.051, 3.935, 6.294], [0.173, 8.822, 15.463], [9.838, 3.474, 7.689], [6.406, 3.069, 11.44], [8.956, 8.503, 7.707], [1.869, 10.257, 10.029], [10.25, 2.473, 11.564], [7.29, 2.391, 10.295], [4.578, 7.365, 8.088], [5.369, 8.294, 5.82], [9.338, 4.465, 5.34], [7.531, 6.897, 15.304], [8.583, 6.984, 5.429], [2.973, 9.179, 6.561], [0.797, 1.961, 10.48], [1.333, 9.26, 6.518], [5.412, 1.902, 7.735], [3.472, 0.904, 14.783], [9.041, 8.372, 6.085], [0.137, 8.981, 12.802], [1.845, 1.586, 6.416], [3.425, 6.158, 12.203], [5.596, 4.886, 7.46], [3.586, 9.961, 16.091], [5.648, 0.534, 8.719], [3.397, 1.702, 6.007], [8.374, 8.153, 12.305], [3.217, 5.222, 8.2], [0.969, 8.95, 8.074], [6.674, 5.241, 5.2], [6.649, 7.92, 22.376], [8.204, 7.55, 16.632], [10.605, 6.182, 22.749], [9.992, 3.059, 15.897], [10.657, 9.786, 17.286], [9.198, 3.25, 19.178], [2.547, 9.678, 22.797], [5.352, 9.669, 22.746], [2.866, 4.422, 20.973], [10.646, 4.433, 20.786], [7.044, 1.812, 18.533], [4.046, 9.799, 19.22], [2.548, 6.172, 22.79], [8.122, 0.923, 20.985], [6.648, 0.921, 22.373], [7.794, 9.674, 22.802], [8.397, 7.639, 18.531], [10.653, 0.925, 20.789], [6.632, 8.93, 18.714], [10.598, 2.685, 22.74], [2.872, 0.923, 20.981], [1.026, 5.613, 14.609], [5.403, 7.915, 20.788], [8.124, 7.928, 20.992], [8.837, 1.872, 14.52], [2.237, 3.285, 14.323], [6.328, 5.865, 15.47], [5.395, 4.419, 20.78], [2.542, 2.677, 22.791], [7.639, 3.698, 13.934], [2.64, 8.161, 18.674], [1.05, 7.79, 17.578], [1.192, 4.145, 16.023], [10.654, 7.939, 20.797], [10.433, 6.577, 11.682], [8.118, 4.429, 20.98], [3.986, 6.172, 21.263], [7.789, 2.674, 22.791], [9.236, 6.178, 21.276], [1.398, 4.426, 22.369], [3.318, 4.5, 18.2], [5.401, 0.916, 20.785], [2.198, 0.052, 16.84], [5.351, 6.165, 22.741], [9.136, 9.165, 14.188], [9.313, 9.371, 18.798], [5.786, 0.239, 18.555], [2.086, 1.115, 18.65], [5.347, 2.673, 22.738], [9.329, 5.935, 19.17], [4.902, 0.171, 16.803], [1.404, 7.928, 22.379], [1.399, 0.926, 22.374], [3.625, 6.301, 19.153], [3.988, 9.673, 21.268], [7.794, 6.17, 22.8], [9.232, 2.678, 21.266], [7.936, 4.225, 17.239], [10.604, 9.686, 22.76], [3.982, 2.673, 21.262], [6.72, 6.402, 19.049], [8.762, 6.2, 14.52], [3.477, 2.589, 19.182], [8.843, 2.168, 17.47], [4.764, 3.206, 14.998], [6.644, 4.422, 22.368], [6.358, 3.898, 15.891], [9.24, 9.678, 21.28], [2.872, 7.925, 20.984], [7.086, 4.402, 18.953], [1.505, 9.783, 19.134], [3.301, 9.12, 14.659], [7.174, 8.222, 14.4], [2.715, 2.74, 16.686], [1.964, 7.446, 15.525], [8.399, 5.049, 13.686], [1.098, 4.326, 18.157], [3.378, 10.298, 13.61], [5.371, 4.174, 17.778], [8.781, 2.298, 10.963], [7.205, 3.841, 12.41], [1.926, 4.879, 12.815], [0.234, 1.327, 18.019], [9.299, 0.416, 16.066], [5.948, 7.699, 19.349], [7.391, 2.138, 15.92], [2.795, 5.453, 16.549], [10.342, 4.497, 19.139], [6.924, 7.962, 12.814]]}, "notes_on_the_results": {"known_limit": "Where our DFT code holds a lanthanide's 4f shell in the core, it uses pslibrary's PAW files with an added f projector. That projector was set by agreement with VASP, so a repeat in VASP isn't wholly independent. "}, "run_times": ["melt and quench of 2 cells with the learned potential PET-MAD, 64 runs (161 atoms): 2,638 to 6,477 s each on 4 vCPUs (AMD EPYC, Intel Xeon).", "r²SCAN relaxation in our DFT code, 128 runs (161 atoms): 132 to 972 s each on 16 vCPUs (AMD EPYC, Intel Xeon).", "HSE06 single point in our DFT code, 4 runs (161 atoms): 801 to 875 s each on 16 vCPUs (AMD EPYC, Intel Xeon)."]}